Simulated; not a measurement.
{"formula": "GeSe", "space_group": "Pnma", "property": "the gap and the moments in a hybrid functional", "method": {"name": "a hybrid functional, starting from the crystal as relaxed in r²SCAN+rVV10", "program": "dft", "settings": {"hybrid": "PBE0"}, "run_in": "PBE0", "as_run": ["The DFT code calculated the crystal as relaxed in r²SCAN+rVV10, with no atom moved, in PBE0, which has 25% exact exchange at every range, with the rest of exchange and correlation from PBE."], "in_general": "Bands and any moments are made self-consistent in the hybrid from the ground state's magnetic order, with atoms held and without spin–orbit coupling. The less a crystal screens, the more exact exchange it needs. In our tests against 125 nonmagnetic solids' measured gaps, HSE06 was mostly nearer where PBE0 gave under 5 eV, which averaged 0.5 too wide. PBE0 was nearer above. Beyond 6.5 eV both fell short. The DFT code gives the levels and the moments, and our own scripts find the band edges among them."}, "notes": ["The DFT code calculated the crystal as relaxed in r²SCAN+rVV10, with no atom moved, in PBE0, which has 25% exact exchange at every range, with the rest of exchange and correlation from PBE."], "structure": {"cell": {"a": 10.957, "b": 3.798, "c": 4.547}, "sites": [["Ge", "4c", 0.1242, 0.25, 0.1164], ["Se", "4c", 0.3518, 0.25, 0.9896]], "relaxed_in": "r²SCAN+rVV10", "starting_structure": "a measured one from the Crystallography Open Database"}, "values": {"band_gap_by_PBE0_in_eV": 2.0}, "notes_on_the_results": {"notes": ["Band gap (PBE0): 2.00 eV, direct, at Γ. r²SCAN+rVV10's own gap is 1.03 eV, and direct."]}, "run_times": {"this_calculation": ["PBE0 single point with band energies (8 atoms, 108 k-points, bands at 6 k-points): 85 s on 16 vCPUs (AMD EPYC)."]}}